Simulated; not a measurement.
{"formula": "La4As2N2Se", "space_group": "C2/m", "property": "relaxed structure and formation energy", "method": {"name": "r²SCAN+rVV10", "program": "dft"}, "notes": ["A learned potential took the relaxation's first steps, and DFT finished it. No distortion of lower symmetry was looked for, except any that an order of spins or orbitals brings, so the crystal may be unstable against one.", "The hull is built from a list of measured and predicted phases of these elements, in the same method. Most of those were relaxed by a learned potential and then loosely by DFT, which in a few left the potential's cell as it was.", "A label such as La1 counts that element's sites, in the structure's order.", "Our list of phases has no other structure of this formula, so none was compared."], "caution": "Some of these results are doubtful; see the notes after them.", "values": {"formation_energy_eV_per_atom": -1.709, "energy_above_hull_meV_per_atom": 96, "cohesive_energy_eV_per_atom": 5.63, "band_gap_eV": 0.0, "states_at_fermi_level_per_eV_per_atom": 0.04, "unenhanced_sommerfeld_coefficient_mJ_per_K2_per_mol_of_atoms": 0.1, "density_g_per_cm3": 5.48, "volume_Å3_per_atom": 27.37, "magnetic_order": "none", "dimensions_of_bonding": 3, "is_polar": false, "nearest_neighbours_Å": {"La–N": 2.26, "As–As": 2.47, "La–Se": 3.07}, "neighbours": {"La1": "3 N (1 at 2.33 and 2 at 2.43 Å), 1 Se at 3.26 Å and 2 As at 3.29 Å [1 more As at 4.13 Å]", "La2": "1 N at 2.26 Å, 2 Se at 3.07 Å and 4 As (2 at 3.21 and 2 at 3.22 Å)", "As": "1 As at 2.47 Å and 6 La (2 at 3.21, 2 at 3.22 and 2 at 3.29 Å)", "N": "4 La (1 at 2.26, 1 at 2.33 and 2 at 2.43 Å)", "Se": "6 La (4 at 3.07 and 2 at 3.26 Å)"}, "shortest_distances_of_other_pairs_Å": {"La–La": 3.61}, "lowest_mixture_of_other_formulas": [{"formula": "La2N2Se", "space_group": "C2/c", "share_of_atoms": 0.556, "formation_energy_eV_per_atom": -1.781, "structure_is_from": "Alexandria"}, {"formula": "LaAs", "space_group": "Fm-3m", "share_of_atoms": 0.444, "formation_energy_eV_per_atom": -1.834, "structure_is_from": "the Materials Project"}], "energy_above_that_mixture_meV_per_atom": 96}, "structure": {"cell": {"a": 15.895, "b": 4.251, "c": 8.53, "beta": 121.29}, "sites": [["La", "4i", 0.2336, 0, 0.3155], ["La", "4i", 0.4841, 0, 0.7264], ["As", "4i", 0.0904, 0, 0.6033], ["N", "4i", 0.323, 0, 0.6353], ["Se", "2a", 0, 0, 0]], "relaxed_in": "r²SCAN+rVV10", "before_relaxation": {"source": "a calculated one from the Alexandria database", "space_group": "C2/m", "cell": {"a": 16, "b": 4.244, "c": 8.652, "beta": 120.88}, "sites": [["La", "4i", 0.2345, 0, 0.3188], ["La", "4i", 0.4828, 0, 0.7252], ["As", "4i", 0.09, 0, 0.6043], ["N", "4i", 0.3223, 0, 0.6326], ["Se", "2a", 0, 0, 0]]}}, "notes_on_the_results": {"notes": ["The states at the Fermi level are averaged over about 0.1 eV. Its bands overlap so little that this average may be what gives it most of them, so they and the Sommerfeld coefficient are only rough.", "Through its 2 As, 3 N and 1 Se, La1 shares a face with 1 La, edges with 7 La, and corners with 7 La (La–Se/As–La 104 to 180°). Through its 4 As, 1 N and 2 Se, La2 shares faces with 4 La, edges with 6 La, and corners with 8 La.", "The formation energy is relative to double hcp La, grey As, N₂ molecules and trigonal Se.", "No lower state came from starting with parallel spins.", "Any gap is under 0.05 eV, as the valence and conduction bands touch or nearly do.", "Its bands, in r²SCAN+rVV10, touch or overlap only slightly, and that functional can close a real gap."], "on_the_method": {"known_error": "On compounds with a large volume per atom in our tests, it missed measured formation enthalpies by 0.06 eV per atom and volumes by 1.7% on average. Its competing phases and elements may have used any of our builds. Put on one zero, their energies agreed within 0.13 meV per atom in nine of ten, but about one magnetic run in fifty ended in another state."}}, "run_times": {"relaxation_and_ground_state": ["The learned potential PET-MAD, first guess at the structure, which DFT may not use (9 atoms): 15 s on 4 vCPUs (AMD EPYC).", "r²SCAN+rVV10 single point, 2 runs (9 atoms): 19 s (135 k-points, light settings) and 20 s (48 k-points, spin-polarised) on 4 vCPUs (AMD EPYC).", "r²SCAN+rVV10 single point, 3 runs (9 atoms): from 9 s (135 k-points, spin-polarised, light settings) to 12 s (360 k-points) on 16 vCPUs (AMD EPYC), summing to 33 s.", "r²SCAN+rVV10 relaxation (9 atoms, 144 k-points, 7 steps): 11 s on 16 vCPUs (AMD EPYC).", "r²SCAN+rVV10 single point with band energies, 3 runs (9 atoms, 189 k-points): from 7 s (bands at 15 k-points) to 24 s (bands at 259 k-points) on 16 vCPUs (AMD EPYC), summing to 42 s.", "Together these used 27 vCPU-minutes."]}}